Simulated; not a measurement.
{"formula": "WMo3Fe8", "space_group": "P3m1", "property": "electric field gradients and quadrupole couplings", "method": {"name": "r²SCAN", "program": "dft", "known_error": "In our tests on 74 crystals, none a known magnet or with a U, 83 quadrupole couplings lay typically 10% from the measured ones, but small ones can be far off, and in four salts with nearly degenerate d orbitals Fe's Mössbauer splittings were mostly 1.6 to 3 times too large."}, "notes": ["The gradients are for atoms at rest. Vzz is the tensor's principal value of largest size. A coupling is the size of eQVzz/h, for the isotope's tabulated quadrupole moment Q (Stone, IAEA, INDC(NDS)-0833, 2021). A site's number counts its element's sites in the structure's order.", "Spin–orbit coupling is left out, which can move the gradients at and beside W. In our tests it moved some heavy elements' by next to nothing, and Bi's in Bi₂Se₃ by over half.", "We haven't compared a gradient at W with measurement, so the known error doesn't cover it.", "The gradients are those of the magnetic state, whose order, uneven filling of the orbitals or slight distortion can give a site a gradient or an asymmetry that the structure's symmetry forbids. Where it makes a site's atoms differ, the largest is given. An NQR line leaves out the hyperfine field of that order, which would split it.", "The remaining notes are on the crystal's structure and ground state.", "r²SCAN puts the magnetic metals Cr, Fe and Co too low in energy beside many of their compounds, so one that has been made can seem unstable, most of all where that element is among its competing phases.", "r²SCAN can give a metal moments that are too large, or that the real one lacks, and can choose the wrong order."], "caution": "Some of these results are doubtful; see the notes after them.", "values": {"sites": {"W": {"Vzz_1e21_V_per_m2": -1.95, "asymmetry": 0.0}, "Mo1": {"Vzz_1e21_V_per_m2": -1.36, "asymmetry": 0.0, "Vzz_axis": "along c (towards a neighbouring W)", "isotope": "95Mo", "quadrupole_coupling_size_MHz": 0.724, "highest_NQR_line_MHz": 0.217}, "Mo2": {"Vzz_1e21_V_per_m2": -0.95, "asymmetry": 0.0, "Vzz_axis": "along c (towards a neighbouring Mo)", "isotope": "95Mo", "quadrupole_coupling_size_MHz": 0.506, "highest_NQR_line_MHz": 0.152}, "Mo3": {"Vzz_1e21_V_per_m2": -0.35, "asymmetry": 0.0, "Vzz_axis": "along c (towards a neighbouring Mo)", "isotope": "95Mo", "quadrupole_coupling_size_MHz": 0.189, "highest_NQR_line_MHz": 0.057}, "Fe1": {"Vzz_1e21_V_per_m2": -5.02, "asymmetry": 0.0}, "Fe2": {"Vzz_1e21_V_per_m2": -4.88, "asymmetry": 0.0}, "Fe3": {"Vzz_1e21_V_per_m2": -3.55, "asymmetry": 0.32}, "Fe4": {"Vzz_1e21_V_per_m2": -3.65, "asymmetry": 0.31}}}, "structure": {"cell": {"a": 4.799, "c": 7.823}, "sites": [["W", "1a", 0, 0, 0], ["Mo", "1a", 0, 0, 0.3783], ["Mo", "1b", "1/3", "2/3", 0.4999], ["Mo", "1b", "1/3", "2/3", 0.8794], ["Fe", "1c", "2/3", "1/3", 0.4394], ["Fe", "1c", "2/3", "1/3", 0.9394], ["Fe", "3d", 0.497, 0.503, 0.1891], ["Fe", "3d", 0.8364, 0.1636, 0.6898]], "relaxed_in": "r²SCAN", "starting_structure": "a calculated one from the Alexandria database"}, "ground_state": {"method": "r²SCAN", "program": "dft", "energy_above_hull_meV_per_atom": 140, "magnetic_order": "ferromagnetic"}, "notes_on_the_results": {"notes": ["By Löwdin's projections, Mo1's d orbitals hold 5.41 electrons, and dxy + dx²−y² − (dxz + dyz)/2 − dz² is −0.04, with z along the axis of Vzz; Mo2's d orbitals hold 5.41 electrons, and dxy + dx²−y² − (dxz + dyz)/2 − dz² is −0.03, with z along the axis of Vzz; Mo3's d orbitals hold 5.43 electrons, and dxy + dx²−y² − (dxz + dyz)/2 − dz² is −0.01, with z along the axis of Vzz. These counts move charge from anions to cations, so they compare only between sites with like neighbours, and to about 0.03 electron. A positive imbalance makes Vzz more positive, but uneven p orbitals, which aren't counted, often outweigh it.", "At W, Fe1, Fe2, Fe3 and Fe4, a coarser mesh of k-points may change the gradient by up to a quarter, or by 0.04 × 10²¹ V/m² where it is small."]}, "run_times": {"this_property": ["r²SCAN single point with electric field gradients, 2 runs (12 atoms, spin-polarised): 70 s (756 k-points) and 2.1 min (1,352 k-points) on 16 vCPUs (AMD EPYC).", "r²SCAN single point (12 atoms, 864 k-points, spin-polarised): 84 s on 16 vCPUs (AMD EPYC).", "Together these used 74 vCPU-minutes."]}}